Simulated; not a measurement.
{"formula": "CsRbFe2Br8", "space_group": "P-1", "property": "electric field gradients and quadrupole couplings", "method": {"name": "r²SCAN+U+rVV10 (U = 2.5 eV on Fe)", "program": "dft", "known_error": "In our tests on 74 crystals, none a known magnet or with a U, 83 quadrupole couplings lay typically 10% from the measured ones, but small ones can be far off, and in four salts with nearly degenerate d orbitals Fe's Mössbauer splittings were mostly 1.6 to 3 times too large."}, "notes": ["The gradients are for atoms at rest. Vzz is the tensor's principal value of largest size. A coupling is the size of eQVzz/h, for the isotope's tabulated quadrupole moment Q (Stone, IAEA, INDC(NDS)-0833, 2021). A site's number counts its element's sites in the structure's order.", "The gradients are those of the magnetic state, whose order, uneven filling of the orbitals or slight distortion can give a site a gradient or an asymmetry that the structure's symmetry forbids. Where it makes a site's atoms differ, the largest is given. An NQR line leaves out the hyperfine field of that order, which would split it.", "The remaining notes are on the crystal's structure and ground state.", "In our tests on five chlorides and bromides, the gap in r²SCAN with a U was up to 1.5 eV too narrow.", "r²SCAN+U+rVV10 can choose the wrong magnetic order, or give one to a crystal that really has none."], "caution": "Some of these results are doubtful; see the notes after them.", "structure": {"cell": {"a": 6.375, "b": 6.514, "c": 11.477, "alpha": 89.46, "beta": 89.19, "gamma": 71.88}, "sites": [["Cs", "1a", 0, 0, 0], ["Rb", "1b", 0, 0, 0.5], ["Fe", "2i", 0.4921, 0.4244, 0.2556], ["Br", "2i", 0.1264, 0.6188, 0.7443], ["Br", "2i", 0.2982, 0.7962, 0.2567], ["Br", "2i", 0.4134, 0.2633, 0.428], ["Br", "2i", 0.4148, 0.2714, 0.0825]], "relaxed_in": "r²SCAN+U+rVV10 (U = 2.5 eV on Fe)", "starting_structure": "a calculated one from the Alexandria database"}, "values": {"sites": {"Cs": {"Vzz_1e21_V_per_m2": 5.72, "asymmetry": 0.96, "isotope": "133Cs", "quadrupole_coupling_size_MHz": 0.474, "highest_NQR_line_MHz": 0.092}, "Rb": {"Vzz_1e21_V_per_m2": -3.19, "asymmetry": 0.69, "isotope": "87Rb", "quadrupole_coupling_size_MHz": 10.3, "highest_NQR_line_MHz": 5.55}, "Fe": {"Vzz_1e21_V_per_m2": -1.01, "asymmetry": 0.79}, "Br1": {"Vzz_1e21_V_per_m2": 20.9, "asymmetry": 0.05, "Vzz_axis": "towards a neighbouring Fe", "isotope": "79Br", "quadrupole_coupling_size_MHz": 156, "highest_NQR_line_MHz": 77.9}, "Br2": {"Vzz_1e21_V_per_m2": 21.8, "asymmetry": 0.04, "Vzz_axis": "towards a neighbouring Fe", "isotope": "79Br", "quadrupole_coupling_size_MHz": 163, "highest_NQR_line_MHz": 81.4}, "Br3": {"Vzz_1e21_V_per_m2": 21.7, "asymmetry": 0.16, "Vzz_axis": "towards a neighbouring Fe", "isotope": "79Br", "quadrupole_coupling_size_MHz": 162, "highest_NQR_line_MHz": 81.2}, "Br4": {"Vzz_1e21_V_per_m2": 21.8, "asymmetry": 0.14, "Vzz_axis": "towards a neighbouring Fe", "isotope": "79Br", "quadrupole_coupling_size_MHz": 163, "highest_NQR_line_MHz": 81.7}}}, "ground_state": {"method": "r²SCAN+U+rVV10", "program": "dft", "energy_above_hull_meV_per_atom": 33, "magnetic_order": "antiferromagnetic"}, "notes_on_the_results": {"notes": ["By Löwdin's projections, Br2's p orbital along the axis of Vzz holds 1.71 electrons, and the two across it 1.89 each on average; Br3's p orbital along the axis of Vzz holds 1.72 electrons, and the two across it 1.91 each on average; Br4's p orbital along the axis of Vzz holds 1.71 electrons, and the two across it 1.88 each on average. These counts move charge from anions to cations, so they compare only between sites with like neighbours, and to about 0.03 electron. In our tests an imbalance of under 0.2 electron followed the gradient poorly.", "Where the asymmetry is near 1, Vzz's sign and axis say little.", "The remaining notes are on the crystal's structure and ground state.", "The crystal's relaxation began in space group C2/m with 12 atoms in the primitive cell, and didn't keep that symmetry."]}, "run_times": {"this_property": ["r²SCAN+U+rVV10 single point with electric field gradients (24 atoms, 64 k-points, spin-polarised): 72 s on 16 vCPUs (Intel Xeon).", "r²SCAN+U+rVV10 single point (24 atoms, 64 k-points, spin-polarised): 2.6 min on 16 vCPUs (Intel Xeon).", "Together these used 61 vCPU-minutes."]}}